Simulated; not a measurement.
{"series": "Pairs of P on a site of Te with a defect on a site of Te in zinc-blende ZnTe, at the charge 0", "what_changes": "the partner", "about": "These values are gathered from the members' own records, and the series may have further members that aren't given here. A pair of members is compared in the methods that have both. The methods disagree on it if two put it in opposite orders, each by more than any stated margin, and it's otherwise too close to tell if one is within that margin. Signs are counted likewise. A percentage is null where the mean size is within the margin. Agreement between methods doesn't show that they're right.", "quantities": [{"quantity": "the relaxation volume, in Å³", "methods_and_checks": ["Plane-wave PAW DFT, from supercells' stresses, with each method on its own lattice. Against measurements, and as a share of their mean size, HSE06 missed the volumes of 12 dopants in Si, Ge, GaAs and diamond by 20% on average, the pressure shifts of 16 levels in Si, Ge, GaAs and InP by 19%, and the traceless dipoles of 6 defects in Si and diamond by 26%, with every clear sign right. Most of those levels' shifts are largely the band's own. No other host was checked, and so no oxide or nitride."], "members": [{"member": "Cl on a site of Te", "HSE06": -18.8, "DD-r²SCAN": -19.9, "r²SCAN": -20.3}, {"member": "P on a site of Te", "HSE06": -10.5, "DD-r²SCAN": -11.9, "r²SCAN": -12.8}], "agreement": {"margin": 0.7, "all methods": {"on_each_member's_sign": {"agree": 2, "disagree": 0}, "on_each_pair's_order": {"agree": 1, "disagree": 0}}, "DD-r²SCAN against HSE06": {"on_each_member's_sign": {"agree": 2, "disagree": 0}, "on_each_pair's_order": {"agree": 1, "disagree": 0}, "mean_difference": -1.25, "mean_absolute_difference_as_percent_of_the_mean_size": 8.5, "mean_absolute_difference_in_changes_between_members_as_percent_of_their_mean_size": 3.6}, "r²SCAN against HSE06": {"on_each_member's_sign": {"agree": 2, "disagree": 0}, "on_each_pair's_order": {"agree": 1, "disagree": 0}, "mean_difference": -1.9, "mean_absolute_difference_as_percent_of_the_mean_size": 13.0, "mean_absolute_difference_in_changes_between_members_as_percent_of_their_mean_size": 9.6}}}]}